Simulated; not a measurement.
{"what": "The passage of one He atom from the gas through monolayer 1H-MoSe₂ with O in place of one Se of the upper face.", "series": ["Gases through monolayer 1H-MoSe₂ with O in place of one Se of the upper face (the gas changes)", "He through openings in monolayer 1H-MoSe₂ (the opening changes)", "He through sheets with O in place of one chalcogen of the upper face (the sheet changes)"], "method": "Plane-wave PAW DFT in VASP 6.6.1, with Gaussian smearing of 0.01 eV, and a correction of the energy for the cell's dipole. Structures, and every value that names no other method, are from r²SCAN+rVV10 on Γ alone, at its own lattice constant. Structures, paths and vibrations are on quicker settings (450 eV, coarser grids and softer datasets), and the values under energies are single points at 500 eV. At each minimum and top the next lower total moment was tried too. So was the next higher, if the free guest and the empty sheet have that much, if moments were opposed, or if the gap for turning a spin was under 1.2 eV. Where a low-lying state had two or more unpaired electrons on separate atoms, one start with those opposed was tried as well. The values of HSE06+D3(BJ), rev-vdW-DF2, RPBE+D3(0) are single points at those structures, from r²SCAN+rVV10's lowest spin state and any of another total within 0.4 eV, and not their own minima or saddles. HSE06's coarse exchange grid moves a helium atom's energy with its place, so each of its values counts from the lone atom at that same place. D3 is added by the library dftd3, with no three-body term. Each value under energies includes the change that r²SCAN+rVV10 gave on a shifted 2×2 k-mesh. The periodic cell is neutral, with one guest, and the sheet free-standing, with no substrate or field. Spin is collinear, with no spin–orbit coupling. Energies are static, with no zero-point or thermal terms, except where they say so.", "search": "The learned potential PET-MAD-S 1.6 proposed the structures. It relaxed the gas from 36 random places and turns within the sheet, each at a fixed height and within 2.1 Å of the defect's middle, and from ten above it. From 6 of the lowest of those in which the gas and the sheet stayed whole, it pulled the gas out to both sides, which gave 6 whole ways through. r²SCAN+rVV10 followed the lowest from end to end, by our own optimiser: each image was relaxed across the path, with a spring to its proposed place, and the saddles of any highest humps were then converged with no spring. A saddle's order was tested only in the gas's own vibrations. Minima were relaxed in r²SCAN+rVV10 with every atom free and the cell fixed. No way was tried on which the gas comes out in pieces or changes atoms with the sheet, and reactions weren't searched for, so a lower route or minimum may exist.", "lab_check": "This kind missed four of its five marks against measurements, in r²SCAN+rVV10, one of them only for want of two rates. The barriers out of bilayer silica's cage for Ar, Kr and Xe are 1% under, 11% over and 22% over those that we infer from release temperatures on Ru (Zhong et al., Adv. Funct. Mater. 29, 1806583), so their rise from Ar to Xe is 57% too steep. Ten wells on graphene are 19% deeper in all than values scaled from graphite's, and neon's twice as deep. Three wells' heights are within 4%. Of twelve measured limits on rates through perfect sheets, ten are met, and for two we have no rate. We found no measured barrier for a known vacancy, boundary or hole, so those are unchecked.", "known_errors": "The search can miss a lower path or minimum. Eight random cases were searched again, harder and from another seed: seven gave the same within 2 meV, and one a top 16% higher. In cells 1.8 times as large, three cases on graphene and h-BN had tops and wells within 7%. The other functionals are at the main one's lattice constant, so part of their spread is strain. In graphene and h-BN, RPBE gains about 0.8 eV for each Å by which the sheet's bonds lengthen in all, which can be most of a low barrier, and rev-vdW-DF2 a third of that. On the chalcogenides that turns the relaxations' noise into up to 0.01 eV, or all of helium's well. ", "definitions": "Energies count from the free, relaxed gas and the empty sheet, unless they say otherwise. The path runs from above the sheet to below it. A height is that of the gas's centre of mass over the sheet's middle plane, as that lies about the opening. A well is a minimum in which the gas is whole, and none of its atoms lies within 1.2 times their covalent radii's sum of one of the sheet's. A minimum that fails that test counts as bonded, but for a noble gas's. The energy that is simply called the well's is that of the lowest before the path's first hump, or where the faces are alike, of any deeper one after its last, whose mirror image would come first. One within the opening is any between the first and last humps, and can lie outside the sheet. The contacts are the shortest, and the tightest for the atoms' covalent radii, and needn't be whole shells. An element's widening is the mean move, away from the gas and within the sheet's plane, of its atom that is nearest to the gas and any up to 0.3 Å further.", "empty_sheet": {"cell": "Mo27Se53O1", "lattice_constant_A": 3.308, "faces_are_alike": false, "widest_straight_channel_radius_to_the_nuclei_A": 1.84, "cell_moment_muB": 0, "gap_between_the_cells_levels_at_Γ_eV": {"r²SCAN+rVV10": 1.53, "HSE06+D3(BJ)": 1.89}, "about": "It was relaxed from the lowest form that an earlier search, in our DFT code, had found from starts near the plain cut. One whose atoms have hopped to other sites could be lower.", "largest_move_as_the_opening_relaxed_A": 0.25}, "free_gas": {"moment_muB": 0}, "energies": {"top_over_the_free_gas_eV": {"r²SCAN+rVV10": 4.76, "HSE06+D3(BJ)": 4.73, "rev-vdW-DF2": 4.75, "RPBE+D3(0)": 4.91}, "well_over_the_free_gas_eV": {"r²SCAN+rVV10": -0.022, "HSE06+D3(BJ)": -0.034, "rev-vdW-DF2": -0.032, "RPBE+D3(0)": -0.037}, "top_over_the_well_eV": {"r²SCAN+rVV10": 4.78, "HSE06+D3(BJ)": 4.76, "rev-vdW-DF2": 4.79, "RPBE+D3(0)": 4.95}}, "the_gas's_vibrations_per_cm": {"about": "Harmonic, with the sheet held still, and negative where imaginary. Those under about 100 are within the noise.", "at_the_top": [649, 791], "along_the_path": 130}, "what_zero_point_energy_would_add_to_the_top_eV": 0.089, "rates": {"about": "Passages a second through one opening, from the gas at 1 bar, by harmonic transition-state theory with no tunnelling: the prefactor times exp(−top/kT). The prefactor has the ideal gas's free energy, and its vibrations and zero-point energy, free and at the top, with the sheet held still and soft or imaginary modes taken as at least 50 cm⁻¹. It counts one saddle, however many alike there are, and assumes that the opening is empty, so it's rough, by a factor of ten or more. A method whose rate would exceed that at which the gas arrives at the channel is left out.", "at_25_C": {"the_gas's_entropy_J_per_mol_K": 126, "log10_of_arrivals_per_s": 8.9, "log10_of_the_prefactor_per_s": 5.8, "log10_of_the_rate_per_s": {"r²SCAN+rVV10": -74.7, "HSE06+D3(BJ)": -74.1, "rev-vdW-DF2": -74.5, "RPBE+D3(0)": -77.2}, "spread_in_decades": 3.0}, "at_400_C": {"the_gas's_entropy_J_per_mol_K": 143, "log10_of_arrivals_per_s": 8.7, "log10_of_the_prefactor_per_s": 6.3, "log10_of_the_rate_per_s": {"r²SCAN+rVV10": -29.3, "HSE06+D3(BJ)": -29.1, "rev-vdW-DF2": -29.3, "RPBE+D3(0)": -30.5}, "spread_in_decades": 1.3}}, "well_before_the_top": {"height_A": 4.08, "from_the_axis_A": 0.06, "closest_contacts_A": ["He to O 2.99", "He to Se 3.90", "He to Se 3.91"], "bader_charge_e": -0.01, "largest_move_of_a_sheet_atom_A": 0.0, "cell_moment_muB": 0, "gap_between_the_cells_levels_at_Γ_eV": {"r²SCAN+rVV10": 1.54, "HSE06+D3(BJ)": 1.89}}, "top_of_the_path": {"from_the_axis_A": 1.74, "closest_contacts_A": ["He to Mo 1.87", "He to Mo 2.25"], "bader_charge_e": -0.11, "widening_A": {"Mo": 0.12}, "largest_move_of_a_sheet_atom_A": 0.27, "cell_moment_muB": 0, "largest_opposed_moments_in_the_atoms'_spheres_muB": {"r²SCAN+rVV10": [0.65, -0.62], "HSE06+D3(BJ)": [0.82, -0.8], "RPBE+D3(0)": [0.09, -0.09]}, "gap_between_the_cells_levels_at_Γ_eV": {"r²SCAN+rVV10": 0.84, "HSE06+D3(BJ)": 1.42}, "energy_of_deforming_the_sheet_alone_eV": 1.04}, "path": {"about": "In r²SCAN+rVV10 on the quicker settings and the coarser mesh, with the smearing's entropy. Here energies count from the first image, in which the gas is already near the sheet, at about -0.01 eV from the free gas. The images include the saddles that were climbed. The others are only roughly relaxed, on springs, and can lie a few per cent over those. Of two humps that mirror each other only one was climbed. ", "images_eV": [0.0, 0.0, 0.01, 0.11, 0.42, 1.07, 2.12, 3.26, 4.22, 4.48, 4.79, 4.76, 4.24, 3.13, 1.93, 1.01, 0.42, 0.13, 0.03, 0.01], "saddles": [{"height_A": 0.12, "eV": 4.48}, {"height_A": -0.66, "eV": 4.76}]}, "structures": {"about": "Cartesian positions in Å, from r²SCAN+rVV10, of the guest and then of 24 of the sheet's atoms about its way.", "cell": [[14.884, 8.593, 0.0], [-14.884, 8.593, 0.0], [0.0, 0.0, 17.0]], "empty": ["Mo 3.29 -1.90 -0.03", "Se 4.92 -2.84 1.66", "Mo 1.55 0.90 -0.10", "Se 3.21 0.01 1.62", "Se 3.30 0.01 -1.69", "Mo 4.94 0.96 0.00", "Mo -1.55 0.90 -0.10", "O 0.00 0.00 0.94", "Se 0.00 0.00 -1.90", "Se -1.61 2.77 1.62", "Se -1.66 2.85 -1.69", "Mo 0.00 3.79 -0.03", "Se 1.61 2.77 1.62", "Se 1.66 2.85 -1.69", "Mo 3.30 3.79 0.00", "Mo -3.29 -1.90 -0.03", "Se -1.59 -2.78 1.62", "Se -1.64 -2.87 -1.69", "Mo 1.64 -4.75 0.00", "Mo 0.00 -1.79 -0.10", "Se 1.59 -2.78 1.62", "Se 1.64 -2.87 -1.69", "Se -3.21 0.01 1.62", "Se -3.30 0.01 -1.69"], "well_before_the_top": ["He 0.01 -0.06 3.93", "Mo 3.29 -1.90 -0.03", "Se 4.92 -2.84 1.66", "Mo 1.55 0.90 -0.10", "Se 3.21 0.01 1.62", "Se 3.30 0.01 -1.69", "Mo 4.94 0.96 0.00", "Mo -1.55 0.90 -0.10", "O 0.00 0.00 0.94", "Se 0.00 0.00 -1.90", "Se -1.61 2.77 1.62", "Se -1.66 2.85 -1.69", "Mo 0.00 3.79 -0.03", "Se 1.61 2.77 1.62", "Se 1.66 2.85 -1.69", "Mo 3.30 3.79 0.00", "Mo -3.29 -1.90 -0.03", "Se -1.59 -2.78 1.62", "Se -1.64 -2.87 -1.69", "Mo 1.64 -4.75 0.00", "Mo 0.00 -1.79 -0.10", "Se 1.59 -2.78 1.62", "Se 1.64 -2.87 -1.69", "Se -3.21 0.01 1.62", "Se -3.30 0.01 -1.69"], "top_of_the_path": ["He 1.59 -0.71 -0.92", "Mo 3.44 -1.97 -0.09", "Se 4.96 -2.86 1.68", "Mo 1.54 1.01 -0.18", "Se 3.20 0.02 1.51", "Se 3.50 0.08 -1.76", "Mo 5.02 0.99 0.00", "Mo -1.61 0.92 -0.11", "O 0.01 0.02 0.81", "Se -0.23 0.07 -2.03", "Se -1.60 2.77 1.62", "Se -1.70 2.88 -1.69", "Mo 0.00 3.81 -0.06", "Se 1.61 2.78 1.58", "Se 1.67 2.93 -1.76", "Mo 3.30 3.80 -0.02", "Mo -3.32 -1.92 -0.02", "Se -1.64 -2.81 1.63", "Se -1.75 -2.93 -1.75", "Mo 1.64 -4.78 -0.01", "Mo -0.18 -1.86 -0.16", "Se 1.59 -2.74 1.51", "Se 1.63 -2.92 -1.72", "Se -3.21 0.00 1.63", "Se -3.37 0.01 -1.68"]}, "run_times": ["r²SCAN+rVV10 relaxations of the perfect sheet's unit in VASP, at eight lattice constants (3 atoms): 997 s on 32 vCPUs (AMD EPYC).", "r²SCAN+rVV10 relaxation in VASP, with any trials of other spin states, 5 runs (81 to 82 atoms): 579 to 1,458 s each on 32 vCPUs (AMD EPYC, Intel Xeon).", "a search for resting places and paths, by the learned potential PET-MAD-S 1.6 (82 atoms): 425 s on 8 vCPUs (Intel Xeon).", "r²SCAN+rVV10 relaxation of one image across its path, in VASP, 20 runs (82 atoms): 453 to 3,001 s each on 16 vCPUs (AMD EPYC, Intel Xeon).", "r²SCAN+rVV10 search for a saddle in VASP, with the guest's vibrations and any trials of other spin states there, 2 runs (82 atoms): 6,391 to 8,125 s each on 32 vCPUs (AMD EPYC, Intel Xeon).", "single points in VASP, with any trials of other spin states, by r²SCAN+rVV10, rev-vdW-DF2, RPBE+D3(0), 3 runs (81 to 82 atoms): 3,492 to 24,860 s each on 16 vCPUs (AMD EPYC).", "single points in VASP, with any trials of other spin states, by r²SCAN+rVV10, HSE06+D3(BJ), 3 runs (81 to 82 atoms): 2,495 to 14,588 s each on 32 vCPUs (AMD EPYC).", "single points in VASP, with any trials of other spin states, by r²SCAN+rVV10, HSE06+D3(BJ), 3 runs (1 atoms): 144 to 228 s each on 8 vCPUs (AMD EPYC).", "single points in VASP, with any trials of other spin states, by r²SCAN+rVV10 (81 atoms): 1,578 s on 16 vCPUs (Intel Xeon).", "single points in VASP, with any trials of other spin states, by r²SCAN+rVV10, rev-vdW-DF2, RPBE+D3(0) (1 atoms): 291 s on 8 vCPUs (AMD EPYC).", "single points in VASP, with any trials of other spin states, by r²SCAN+rVV10 (1 atoms): 49 s on 8 vCPUs (AMD EPYC)."]}